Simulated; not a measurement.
{"formula": "Gd2Ge2O7", "space_group": "P-1", "property": "magnetic ground state among collinear orders", "method": {"name": "r²SCAN", "program": "dft", "known_error": "On compounds whose moments are Gd's in our tests, it told rightly whether a magnet has a net moment or is an antiferromagnet in 74 of 88, and gave a net moment to 14 of the 68 antiferromagnets. Its competing phases and elements may have used any of our builds. Put on one zero, their energies agreed within 0.13 meV per atom in nine of ten, but about one magnetic run in fifty ended in another state."}, "notes": ["The moments are spins alone, and a site's is that within a sphere whose radius is about 0.4 of its atom's shortest bond.", "A label such as Gd1 counts that element's sites, in the structure's order.", "The gap in r²SCAN is typically 20 to 30% too narrow, by our tests."], "caution": "Some of these results are doubtful; see the notes after them.", "values": {"magnetic_order": "ferrimagnetic", "kind_of_order_is_decided_in_this_method": false, "net_moment_μB_per_formula_unit": 0.0, "site_moments_μB": {"Gd1": 6.86, "Gd2": -6.87, "Gd3": -6.88, "Gd4": 6.85}, "list_of_orders": [{"order": "spins opposed in all of the Gd1–Gd2 pairs at 3.61 Å, all of the Gd2–Gd3 pairs at 3.74 Å and all of the Gd2–Gd4 pairs at 3.93 Å", "energy_meV_per_magnetic_atom": -1.1}, {"order": "spins opposed in all of the Gd1–Gd2 pairs at 3.61 Å, all of the Gd2–Gd3 pairs at 3.74 Å and none of the Gd2–Gd4 pairs at 3.93 Å", "energy_meV_per_magnetic_atom": -1.1}, {"order": "the ground state's order (spins opposed in all of the Gd1–Gd2 pairs at 3.61 Å and none of the Gd2–Gd3 pairs at 3.74 Å)", "energy_meV_per_magnetic_atom": -1.1}, {"order": "parallel spins", "energy_meV_per_magnetic_atom": 0}]}, "structure": {"cell": {"a": 6.842, "b": 6.842, "c": 12.448, "alpha": 96.01, "beta": 90.9, "gamma": 91.59}, "sites": [["Gd", "2i", 0.0438, 0.3341, 0.1146], ["Gd", "2i", 0.1157, 0.1093, 0.3614], ["Gd", "2i", 0.3141, 0.8349, 0.1131], ["Gd", "2i", 0.3872, 0.1801, 0.633], ["Ge", "2i", 0.1298, 0.6353, 0.3791], ["Ge", "2i", 0.1638, 0.1403, 0.8844], ["Ge", "2i", 0.3804, 0.7042, 0.5962], ["Ge", "2i", 0.4904, 0.6559, 0.827], ["O", "2i", 0.0001, 0.6664, 0.0808], ["O", "2i", 0.0057, 0.0242, 0.1865], ["O", "2i", 0.0534, 0.2094, 0.5687], ["O", "2i", 0.0563, 0.4176, 0.3045], ["O", "2i", 0.2202, 0.8898, 0.63], ["O", "2i", 0.2353, 0.0902, 0.0129], ["O", "2i", 0.277, 0.8011, 0.3131], ["O", "2i", 0.2961, 0.71, 0.9114], ["O", "2i", 0.2875, 0.5556, 0.4808], ["O", "2i", 0.3411, 0.4976, 0.1231], ["O", "2i", 0.3671, 0.2029, 0.8139], ["O", "2i", 0.4046, 0.5344, 0.6928], ["O", "2i", 0.3832, 0.1445, 0.2208], ["O", "2i", 0.4211, 0.1588, 0.4475]], "relaxed_in": "r²SCAN", "starting_structure": "a calculated one from the Open Quantum Materials Database"}, "ground_state": {"method": "r²SCAN", "program": "dft", "energy_above_hull_meV_per_atom": 11}, "notes_on_the_results": {"notes": ["By their coarse meshes of k-points, the list's energies can be several meV off.", "The crystal lies 11 meV per atom above another structure of this formula, one from OQMD in space group P4_12_12.", "The magnetic order is undecided, since the lowest states are too close to rank with confidence. One of them has a net moment of 3.5 μB per formula unit, and the values are for another. Its opposed Gd moments are equal, as in an antiferromagnet, and it counts as ferrimagnetic only because no symmetry relates their sites. Spins are opposed in all of the Gd1–Gd2 pairs at 3.61 Å and in none of the Gd2–Gd3 pairs at 3.74 Å.", "This is the lowest state found from 46 collinear starts. The list's distances and energies, per Gd, are from rougher runs with fewer k-points, on the structure relaxed from parallel spins. With the full k-points, and relaxed only where that promised a gain, this state lies 1.1 meV per Gd below parallel spins. Relaxing this order promised next to no gain, so its structure is the one to which the parallel start relaxed. The order that is lowest in the list has no final run to set against this one, so the pattern of the opposed spins is in doubt. In the rougher runs, an opposed order at −1.0 meV per Gd has a gap in r²SCAN that is 0.10 eV wider than parallel spins'. The list leaves out further states, from −1.0 up."]}}